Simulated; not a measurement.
{"formula": "SrMgSi2P4", "space_group": "I-4", "property": "electronic permittivity and Born charges", "method": {"name": "HSE06 perturbation theory, with the ions held, on the structure from r²SCAN", "program": "dft", "known_error": "In our tests of HSE06 on 19 crystals without moments, the electronic permittivity was typically 2% from the measured one, and at worst 35% too low."}, "notes": ["The indices and the reflectance, at normal incidence, hold well below the gap and above the vibrations, and the polarisability is by Clausius and Mossotti's relation. A single permittivity is a mean over directions, and the single index and the reflectance follow from the mean electronic permittivity. The principal indices are listed lowest first, and the birefringence is their spread.", "Tensors have x along a and y in the plane of a and b, and a Born tensor is that of the atom at its site's listed position, with a row for each direction of the field. An element's sites are numbered in the structure's order.", "The structure's stability wasn't tested in HSE06.", "The remaining notes are on the crystal's structure and ground state.", "The gap in r²SCAN is typically 20 to 30% too narrow, by our tests."], "values": {"electronic_permittivity": 8.59, "refractive_index": 2.93, "principal_refractive_indices": [2.818, 2.985, 2.985], "birefringence": 0.167, "reflectance_below_the_gap": 0.241, "electronic_polarisability_Å3_per_formula_unit": 29.7, "electronic_permittivity_tensor": [[8.91, 0, 0], [0, 8.91, 0], [0, 0, 7.94]], "born_charges_e": [{"site": "Sr", "mean": 2.19, "tensor": [[2.05, 0.06, 0], [-0.06, 2.05, 0], [0, 0, 2.46]]}, {"site": "Mg", "mean": 2.58, "tensor": [[2.94, 0.08, 0], [-0.08, 2.94, 0], [0, 0, 1.84]]}, {"site": "Si1", "mean": 2.27, "tensor": [[2.25, -0.63, 0], [0.63, 2.25, 0], [0, 0, 2.3]]}, {"site": "Si2", "mean": 2.64, "tensor": [[3.3, 0.52, 0], [-0.52, 3.3, 0], [0, 0, 1.3]]}, {"site": "P", "mean": -2.42, "tensor": [[-2.48, 0.29, 0.05], [0.31, -2.79, -0.17], [0.07, -0.22, -1.98]]}]}, "structure": {"cell": {"a": 6.425, "c": 8.398}, "sites": [["Sr", "2a", 0, 0, 0], ["Mg", "2c", 0, 0.5, 0.25], ["Si", "2b", 0, 0, 0.5], ["Si", "2d", 0, 0.5, 0.75], ["P", "8g", 0.1786, 0.229, 0.6436]], "relaxed_in": "r²SCAN", "starting_structure": "a calculated one from the Open Quantum Materials Database"}, "ground_state": {"method": "r²SCAN", "program": "dft", "energy_above_hull_meV_per_atom": 85, "magnetic_order": "none"}, "run_times": {"this_property": ["HSE06 single point (8 atoms, 3×3×3 k-mesh): 6 s on 16 vCPUs (Intel Xeon).", "HSE06 DFPT permittivity and Born charges with their ground state (8 atoms, 3×3×3 k-mesh, 6×6×6 k-mesh for the field's response in a reduced basis, 8×8×8 k-mesh for the sum of the electric susceptibility, 2×2×2 k-mesh for the exact exchange in that response): 5.7 min on 32 vCPUs (Intel Xeon).", "Together these used 3.1 vCPU-hours."]}}